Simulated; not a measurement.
{"formula": "Sr3Rh2Sb4", "space_group": "C2/m", "property": "Bader charges", "method": {"name": "r²SCAN+rVV10, with Bader's analysis of the density", "program": "our DFT code", "known_error": "In our tests on over 100 crystals, our DFT code's and VASP's mean charges of an element differed by 0.01 e in the median, and by about 0.3 e at most, in perchlorates, where our DFT code's match a calculation with all the electrons."}, "notes": ["Sites are numbered by element in the order of the structure's list, and are given only where an element's atoms differ by 0.05 e or more.", "A Bader charge is not an oxidation state: in a salt it's usually smaller, and in an alloy it also counts how the atoms share the space.", "Our own script averages the atoms' charges, and gives any maximum of the density on a bond between two like atoms of a non-metal or metalloid to those atoms.", "Electrons between the atoms, as in an electride, count as an atom's unless the density has a maximum there.", "The values leave out spin–orbit coupling."], "structure": {"cell": {"a": 11.973, "b": 4.65, "c": 9.047, "beta": 106.83}, "sites": [["Sr", "2a", 0, 0, 0], ["Sr", "4i", 0.383, 0, 0.3048], ["Rh", "4i", 0.2992, 0, 0.614], ["Sb", "4i", 0.1025, 0, 0.3919], ["Sb", "4i", 0.2924, 0, 0.9062]], "relaxed_in": "r²SCAN+rVV10", "starting_structure": "a calculated one from the Alexandria database"}, "values": {"mean_charges_e": {"Sr": 1.37, "Rh": -0.74, "Sb": -0.65}, "charges_of_unlike_sites_e": {"Sb1": -0.46, "Sb2": -0.85}, "mean_basin_volumes_Å3": {"Sr": 19.8, "Rh": 22.4, "Sb": 34.2}}, "ground_state": {"method": "r²SCAN+rVV10", "program": "our DFT code", "energy_above_hull_meV_per_atom": 84, "magnetic_order": "none"}, "run_times": {"this_property": ["Our DFT code, r²SCAN+rVV10 single point with Bader charges (9 atoms, 450 k-points): 20 s on 16 vCPUs (AMD EPYC)."]}}